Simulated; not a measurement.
{"formula": "In2(CN2)3", "space_group": "R-3c", "property": "spin–orbit splittings at the band edges", "method": {"name": "r²SCAN with spin–orbit coupling", "program": "dft", "known_error": "In our tests on 11 semiconductors with no atom heavier than tellurium, r²SCAN's split-off energies were typically 5% under the measured ones (in Carrier and Wei, arXiv:cond-mat/0403409), while its gaps are usually too narrow, and its spin splittings have had only one test against measurement (Sakano et al., arXiv:1205.3005)."}, "notes": ["The bands, and so the gap, were made self-consistent with spin–orbit coupling, with no atom moved.", "The crystal has an inversion, which with time reversal keeps every level twofold, so no band's spins are split.", "The remaining notes are on the crystal's structure and ground state.", "The gap in r²SCAN is typically 20 to 30% too narrow, by our tests."], "structure": {"cell": {"a": 6.094, "c": 28.914}, "sites": [["In", "12c", 0, 0, 0.1638], ["C", "18e", 0.303, 0, 0.25], ["N", "36f", 0.0047, 0.3987, 0.9574]], "relaxed_in": "r²SCAN", "starting_structure": "a calculated one from the Alexandria database"}, "values": {"r²SCAN_gap_without_the_coupling_eV": 2.63, "r²SCAN_gap_with_the_coupling_eV": 2.63, "valence_top_at": "Γ", "conduction_bottom_at": "Γ", "valence_spin_splitting_meV": 0, "valence_spin_splitting_coefficient_α_eV_Å": 0, "conduction_spin_splitting_meV": 0, "conduction_spin_splitting_coefficient_α_eV_Å": 0}, "ground_state": {"method": "r²SCAN", "program": "dft", "energy_above_hull_meV_per_atom": 0, "magnetic_order": "none"}, "notes_on_the_results": {"notes": ["Without the coupling, neither edge is a threefold level that lies clear of the other bands, so no split-off energy is given."]}, "run_times": {"this_property": ["r²SCAN+SOC single point with band energies (22 atoms, 32 k-points, with a search for the band edges over many further k-points): 11 s on 16 vCPUs (AMD EPYC)."]}}